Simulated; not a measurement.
{"material": "Pt₂Si on GaAs(110)", "family": "semiconductors under one contact", "design": {"semiconductor": "GaAs", "face": "(110)", "contact": "Pt2Si"}, "name": "Pt₂Si on GaAs(110)", "semiconductor": "GaAs", "semiconductor_face": "(110)", "contact": "Pt2Si", "contact_structure": "ThH₂ type", "contact_space_group": "I4/mmm", "spin": "none, so any magnetic order is left out", "terminating_element": null, "segregated_element": null, "method": "Periodic cells of alternating semiconductor and contact, each with two interfaces and its own orientation of the contact, which takes the strain. The learned potential PET-MAD chose each cell's endings and arrangement. Our DFT code then relaxed all but the semiconductor's middle in r²SCAN (PAW, 480 eV). A barrier joins r²SCAN's Fermi level to the bulk's HSE06 band edges through the electrostatic potential in that middle, with spin–orbit coupling in the valence edge. It and the interface energy are means of the cell's two interfaces. The interface energy is against the bulk semiconductor and the strained contact, whose strain energy is the learned potential's, at the chemical potentials given, which are in the middle of any range that is left free, and against the pure element for any added atoms. That with no reservoir has each cell at the potentials that favour it least, of those that the two crystals allow. A relaxation has settled once its forces are under 0.12 eV/Å and the next step promises under 0.03 eV, or once they are under 0.35 eV/Å and two steps have gained under 0.03 eV.", "check_against_measurements": {"summary": "The calculated electron barriers were compared with 84 published values, for cleanly laid metals and a few silicides on 16 semiconductors, and their difference between two semiconductors under one contact was 0.42 eV off (root mean square), or 0.38 eV without two partly finished cases. Diamond, SiC, GaN and ZnO were then set aside, as their barriers had been 0.6 to 1.2 eV off in separate checks of changing the contact, and on the other eleven it was 0.30 eV off, against 0.58 eV for predicting none, with barriers that were 0.16 eV too low on average, and nearly 0.4 eV on ZnS, ZnTe and CdTe. The difference between two contacts on one III–V crystal was worse than predicting none, and so was that between two nitrides or other such compounds on Si or Ge. On Ge, counting a later comparison, six of the seven contacts that were calculated under 0.35 eV measure 0.49 to 0.60. The ordered alloys, InAs, GaSb, AlSb, AlP, BP, BAs, BeTe, CdSe, the polar faces of CdS, compound contacts on any of these but Si and Ge, hole barriers, interface energies and the effect of changing the face are unchecked.", "properties": {"electron barrier": {"bar": "missed, with an error in a change of 0.42 eV, against a bar of 0.40 and 1.50 for predicting no change, once two partly finished cases are counted", "least_change_taken_as_resolved": "0.45 eV"}}, "failed": {"a barrier's change between two contacts on one III–V crystal": "an error in a change of 0.22 eV, against a bar of 0.40 and 0.17 for predicting no change", "a barrier's change between two nitrides or other such compounds on Si or Ge": "an error in a change of 0.36 eV, against a bar of 0.40 and 0.26 for predicting no change"}}, "notes": ["arsenic's chemical potential is against its layers as r²SCAN relaxed them, which lie much further apart than in grey arsenic", "every interface is clean and at 0 K; the search lets the outer 3 to 4 Å of each crystal mix, which for a reactive metal can take up most or all of the contact, as that may be only 11 Å thick", "the search is short and can miss the lowest arrangement, and the barriers have no image lowering or band bending", "the k-mesh is shifted to leave out the zone's centre, so states at a band's very edge aren't sampled; a negative barrier means that the Fermi level lies in the band, and its size is rough", "VASP supplied the band edges' small steps from the k-mesh to the true extrema, and the spin–orbit shift"], "caution": "Some of these results are doubtful; see the notes after them.", "electron_barrier_eV": 0.73, "hole_barrier_eV": 0.49, "hse06_band_gap_eV": 1.23, "interface_energy_J_per_m2": 0.81, "interface_energy_with_no_reservoir_J_per_m2": 1.28, "values_are": "means over the cells", "cells_without_a_result": 0, "barrier_standard_error_eV": 0.16, "barrier_standard_error_is": "from these cells' scatter", "chemical_potentials_against_the_elements_eV": {"Ga": -0.45, "As": -0.45, "Pt": -0.58, "Si": -1.16}, "cells": [{"contact_face": "(112)", "contact_strains_percent": [1.7, -1.7], "area_angstrom2": 45.5, "formula": "As26Ga31Pt28Si13", "electron_barrier_eV": 1.1, "hole_barrier_eV": 0.13, "interface_energy_J_per_m2": 0.65, "k_mesh": [4, 4, 1], "largest_force_eV_per_angstrom": 0.064, "relaxation_settled": true, "thickest_mixed_layer_angstrom": 0.7, "contact_atoms": 41, "contact_atoms_over_3.6_angstrom_from_the_semiconductors": 26, "structure_from_the_learned_potential": {"lattice_angstrom": [[4.01, 5.671, 0.0], [-4.01, 5.671, 0.0], [3.953, 0.006, 42.364]], "species": ["Si", "Si", "Pt", "Pt", "Pt", "Pt", "Si", "Si", "Pt", "Pt", "Pt", "Pt", "Ga", "Ga", "Ga", "Ga", "As", "As", "As", "As", "Ga", "Ga", "Ga", "Ga", "As", "As", "Ga", "As", "Ga", "As", "Ga", "As", "Ga", "As", "Ga", "As", "Ga", "As", "Ga", "As", "Ga", "As", "Ga", "As", "Ga", "As", "Ga", "As", "Ga", "As", "Ga", "As", "Ga", "As", "As", "As", "Ga", "Ga", "Ga", "Ga", "As", "As", "As", "As", "Ga", "Ga", "Ga", "Ga", "Pt", "Pt", "Ga", "Pt", "Pt", "Si", "Pt", "Pt", "Pt", "Si", "Si", "Pt", "Pt", "Pt", "Pt", "Pt", "Si", "Si", "Pt", "Pt", "Pt", "Pt", "Si", "Si", "Pt", "Pt", "Pt", "Pt", "Si", "Si"], "cartesian_positions_angstrom": [[2.035, 5.977, -17.032], [-1.974, 5.977, -17.032], [0.029, 4.516, -17.178], [0.029, 10.187, -17.178], [0.032, 1.669, -17.167], [0.032, 7.339, -17.166], [0.006, 3.044, -15.21], [0.006, 8.715, -15.21], [2.024, 4.547, -15.11], [-1.986, 4.547, -15.11], [-2.01, 7.396, -14.518], [2.0, 7.396, -14.518], [0.008, 11.456, -13.82], [0.008, 5.786, -13.821], [-2.001, 8.483, -12.222], [2.009, 8.483, -12.222], [0.005, 9.915, -11.907], [0.005, 4.244, -11.907], [-2.002, 7.091, -10.098], [2.008, 7.091, -10.098], [0.003, 5.68, -9.959], [0.003, 11.351, -9.959], [2.007, 8.49, -8.063], [-2.003, 8.49, -8.063], [0.002, 4.239, -7.987], [0.002, 9.909, -7.987], [0.0, 0.0, -6.015], [-2.005, 7.088, -6.015], [0.0, 5.671, -6.015], [2.005, 7.088, -6.015], [2.005, 2.835, -4.01], [0.0, 9.924, -4.01], [-2.005, 2.835, -4.01], [0.0, 4.253, -4.01], [-4.01, 5.671, -2.005], [-2.005, 7.088, -2.005], [0.0, 5.671, -2.005], [2.005, 7.088, -2.005], [2.005, 2.835, 0.0], [0.0, 9.924, 0.0], [-2.005, 2.835, 0.0], [0.0, 4.253, 0.0], [0.0, 0.0, 2.005], [-2.005, 7.088, 2.005], [0.0, 5.671, 2.005], [2.005, 7.088, 2.005], [-2.005, 8.506, 4.01], [0.0, 9.924, 4.01], [-2.005, 2.835, 4.01], [0.0, 4.253, 4.01], [0.0, 0.0, 6.015], [-2.005, 7.088, 6.015], [0.0, 5.671, 6.015], [2.005, 7.088, 6.015], [-0.004, 9.902, 7.985], [-0.004, 4.246, 7.991], [-2.015, 8.49, 8.063], [2.006, 8.489, 8.063], [-0.006, 11.338, 9.957], [-0.006, 5.699, 9.956], [-2.023, 7.093, 10.1], [2.011, 7.093, 10.1], [-0.009, 9.864, 11.888], [-0.009, 4.277, 11.909], [-2.042, 8.468, 12.232], [2.024, 8.469, 12.232], [-0.009, 11.396, 13.79], [-0.012, 5.852, 13.8], [-2.13, 7.364, 14.518], [2.106, 7.364, 14.517], [-0.013, 8.694, 15.043], [1.932, 4.583, 15.076], [-1.967, 4.581, 15.077], [-0.013, 3.093, 15.184], [-0.021, 1.682, 17.118], [-0.023, 7.329, 17.174], [-0.021, 10.211, 17.155], [1.984, 5.986, 17.006], [-2.026, 5.983, 17.007], [-0.019, 4.524, 17.173], [1.983, 4.547, 19.148], [-2.026, 4.547, 19.148], [1.996, 7.368, 19.151], [-2.04, 7.368, 19.152], [-0.021, 8.792, 19.124], [-0.021, 3.116, 19.144], [-0.021, 7.379, 21.157], [-0.021, 1.706, 21.172], [-0.021, 10.205, 21.165], [-0.021, 4.538, 21.173], [1.984, 5.956, 21.168], [-2.026, 5.956, 21.168], [1.982, 4.546, 23.194], [-2.03, 4.546, 23.194], [1.984, 7.366, 23.181], [-2.023, 7.366, 23.181], [-0.022, 8.786, 23.192], [-0.022, 3.116, 23.196]]}, "structure_relaxed_in_r2scan": {"lattice_angstrom": [[4.01, 5.671, 0.0], [-4.01, 5.671, 0.0], [3.874, 0.021, 42.431]], "species": ["Si", "Si", "Pt", "Pt", "Pt", "Pt", "Si", "Si", "Pt", "Pt", "Pt", "Pt", "Ga", "Ga", "Ga", "Ga", "As", "As", "As", "As", "Ga", "Ga", "Ga", "Ga", "As", "As", "Ga", "As", "Ga", "As", "Ga", "As", "Ga", "As", "Ga", "As", "Ga", "As", "Ga", "As", "Ga", "As", "Ga", "As", "Ga", "As", "Ga", "As", "Ga", "As", "Ga", "As", "Ga", "As", "As", "As", "Ga", "Ga", "Ga", "Ga", "As", "As", "As", "As", "Ga", "Ga", "Ga", "Ga", "Pt", "Pt", "Ga", "Pt", "Pt", "Si", "Pt", "Pt", "Pt", "Si", "Si", "Pt", "Pt", "Pt", "Pt", "Pt", "Si", "Si", "Pt", "Pt", "Pt", "Pt", "Si", "Si", "Pt", "Pt", "Pt", "Pt", "Si", "Si"], "cartesian_positions_angstrom": [[2.103, 5.937, -17.043], [-1.906, 5.936, -17.044], [0.087, 4.478, -17.184], [0.086, 10.148, -17.181], [0.106, 1.628, -17.21], [0.105, 7.299, -17.205], [-0.033, 2.942, -15.205], [-0.033, 8.615, -15.201], [2.053, 4.525, -15.137], [-1.954, 4.525, -15.137], [-2.09, 7.394, -14.441], [1.92, 7.394, -14.44], [-0.013, 11.416, -13.846], [-0.013, 5.746, -13.845], [-2.027, 8.496, -12.176], [1.982, 8.496, -12.175], [-0.019, 9.932, -11.893], [-0.019, 4.26, -11.894], [-2.016, 7.104, -10.072], [1.993, 7.104, -10.071], [-0.011, 5.694, -9.939], [-0.011, 11.365, -9.939], [1.999, 8.5, -8.042], [-2.011, 8.5, -8.042], [-0.006, 4.249, -7.988], [-0.006, 9.92, -7.988], [0.0, 0.0, -6.015], [-2.005, 7.088, -6.015], [0.0, 5.671, -6.015], [2.005, 7.088, -6.015], [2.005, 2.835, -4.01], [0.0, 9.924, -4.01], [-2.005, 2.835, -4.01], [0.0, 4.253, -4.01], [-4.01, 5.671, -2.005], [-2.005, 7.088, -2.005], [0.0, 5.671, -2.005], [2.005, 7.088, -2.005], [2.005, 2.835, 0.0], [0.0, 9.924, 0.0], [-2.005, 2.835, 0.0], [0.0, 4.253, 0.0], [0.0, 0.0, 2.005], [-2.005, 7.088, 2.005], [0.0, 5.671, 2.005], [2.005, 7.088, 2.005], [-2.005, 8.506, 4.01], [0.0, 9.924, 4.01], [-2.005, 2.835, 4.01], [0.0, 4.253, 4.01], [0.0, 0.0, 6.015], [-2.005, 7.088, 6.015], [0.0, 5.671, 6.015], [2.005, 7.088, 6.015], [-0.003, 9.906, 7.978], [-0.003, 4.252, 7.982], [-2.014, 8.498, 8.039], [2.009, 8.498, 8.039], [-0.004, 11.344, 9.93], [-0.005, 5.709, 9.925], [-2.023, 7.098, 10.06], [2.014, 7.097, 10.059], [-0.007, 9.867, 11.865], [-0.007, 4.3, 11.882], [-2.05, 8.485, 12.166], [2.035, 8.484, 12.166], [-0.008, 11.342, 13.794], [-0.01, 5.823, 13.823], [-2.162, 7.359, 14.401], [2.15, 7.358, 14.4], [-0.008, 8.556, 15.082], [1.94, 4.562, 15.096], [-1.964, 4.561, 15.097], [-0.009, 3.023, 15.184], [-0.016, 1.656, 17.163], [-0.016, 7.283, 17.256], [-0.015, 10.186, 17.16], [1.992, 5.972, 17.004], [-2.024, 5.97, 17.006], [-0.014, 4.504, 17.18], [1.989, 4.552, 19.153], [-2.022, 4.552, 19.153], [2.006, 7.374, 19.215], [-2.039, 7.374, 19.215], [-0.017, 8.787, 19.156], [-0.016, 3.105, 19.164], [-0.015, 7.377, 21.201], [-0.016, 1.704, 21.218], [-0.019, 10.207, 21.2], [-0.019, 4.537, 21.202], [1.988, 5.952, 21.195], [-2.023, 5.952, 21.194], [1.976, 4.553, 23.25], [-2.033, 4.553, 23.25], [1.984, 7.367, 23.206], [-2.021, 7.367, 23.205], [-0.022, 8.78, 23.236], [-0.022, 3.109, 23.242]]}}, {"contact_face": "(100)", "contact_strains_percent": [1.7, -4.9], "area_angstrom2": 45.5, "formula": "As26Ga29Pt28Si13", "electron_barrier_eV": 0.81, "hole_barrier_eV": 0.42, "interface_energy_J_per_m2": 0.73, "rough_electron_barriers_at_the_semiconductors_upper_and_lower_faces_from_the_field_in_its_middle_eV": [0.55, 1.07], "k_mesh": [4, 4, 1], "largest_force_eV_per_angstrom": 0.064, "relaxation_settled": true, "thickest_mixed_layer_angstrom": 0.6, "contact_atoms": 41, "contact_atoms_over_3.6_angstrom_from_the_semiconductors": 28, "structure_from_the_learned_potential": {"lattice_angstrom": [[4.01, 5.671, 0.0], [-4.01, 5.671, 0.0], [1.599, -1.992, 41.446]], "species": ["Pt", "Si", "Si", "Pt", "Pt", "Pt", "Si", "Pt", "Pt", "Ga", "Pt", "Pt", "Ga", "Ga", "Ga", "Ga", "As", "As", "As", "As", "Ga", "Ga", "Ga", "Ga", "As", "As", "Ga", "As", "Ga", "As", "Ga", "As", "Ga", "As", "Ga", "As", "Ga", "As", "Ga", "As", "Ga", "As", "Ga", "As", "Ga", "As", "Ga", "As", "Ga", "As", "Ga", "As", "Ga", "As", "As", "As", "Ga", "Ga", "Ga", "Ga", "As", "As", "As", "As", "Ga", "Ga", "Pt", "Pt", "Pt", "Pt", "Si", "Si", "Pt", "Pt", "Pt", "Pt", "Si", "Si", "Pt", "Pt", "Pt", "Pt", "Si", "Si", "Pt", "Pt", "Pt", "Pt", "Si", "Si", "Pt", "Pt", "Pt", "Pt", "Si", "Si"], "cartesian_positions_angstrom": [[0.004, 4.533, -17.171], [2.005, 5.996, -17.004], [-2.005, 5.993, -17.004], [0.002, 10.22, -17.154], [-0.002, 7.336, -17.179], [0.0, 1.691, -17.118], [0.007, 3.101, -15.183], [1.958, 4.586, -15.08], [-1.945, 4.584, -15.081], [0.006, 8.695, -15.045], [-2.114, 7.366, -14.517], [2.127, 7.366, -14.518], [0.007, 5.849, -13.804], [0.008, 11.395, -13.793], [2.039, 8.472, -12.235], [-2.029, 8.471, -12.235], [0.006, 4.28, -11.909], [0.005, 9.866, -11.888], [2.019, 7.096, -10.102], [-2.013, 7.096, -10.102], [0.003, 5.698, -9.953], [0.003, 11.338, -9.956], [2.012, 8.49, -8.064], [-2.009, 8.49, -8.064], [0.002, 4.246, -7.987], [0.002, 9.902, -7.983], [0.0, 0.0, -6.015], [-2.005, 7.088, -6.015], [0.0, 5.671, -6.015], [2.005, 7.088, -6.015], [2.005, 2.835, -4.01], [0.0, 9.924, -4.01], [-2.005, 2.835, -4.01], [0.0, 4.253, -4.01], [-4.01, 5.671, -2.005], [-2.005, 7.088, -2.005], [0.0, 5.671, -2.005], [2.005, 7.088, -2.005], [2.005, 2.835, 0.0], [0.0, 9.924, 0.0], [-2.005, 2.835, 0.0], [0.0, 4.253, 0.0], [0.0, 0.0, 2.005], [-2.005, 7.088, 2.005], [0.0, 5.671, 2.005], [2.005, 7.088, 2.005], [-2.005, 8.506, 4.01], [0.0, 9.924, 4.01], [-2.005, 2.835, 4.01], [0.0, 4.253, 4.01], [0.0, 0.0, 6.015], [-2.005, 7.088, 6.015], [0.0, 5.671, 6.015], [2.005, 7.088, 6.015], [0.003, 4.241, 8.016], [0.003, 9.912, 8.016], [-2.001, 8.497, 8.027], [2.009, 8.497, 8.027], [-0.016, 5.686, 9.988], [-0.016, 11.357, 9.988], [-2.019, 7.079, 10.054], [1.99, 7.08, 10.054], [0.078, 4.311, 12.038], [0.078, 9.982, 12.037], [-1.924, 8.552, 12.011], [2.086, 8.552, 12.011], [-0.494, 8.183, 14.162], [-0.494, 2.512, 14.162], [-0.443, 5.407, 14.185], [-0.444, 11.077, 14.185], [1.551, 6.778, 14.238], [-2.459, 6.778, 14.237], [1.535, 2.562, 16.231], [1.535, 8.232, 16.231], [-2.412, 5.392, 16.254], [1.598, 5.392, 16.256], [-0.438, 3.976, 16.168], [-0.438, 9.646, 16.168], [-0.436, 8.238, 18.252], [-0.439, 2.567, 18.252], [-0.406, 5.387, 18.26], [-0.408, 11.058, 18.26], [1.584, 6.816, 18.256], [-2.426, 6.818, 18.251], [1.597, 5.399, 20.284], [-2.413, 5.397, 20.269], [-2.421, 8.229, 20.273], [1.589, 8.224, 20.282], [-0.413, 9.647, 20.283], [-0.413, 3.977, 20.283], [-0.407, 8.236, 22.3], [-0.406, 2.566, 22.301], [-0.422, 5.387, 22.293], [-0.394, 11.058, 22.294], [1.597, 6.811, 22.32], [-2.412, 6.806, 22.3]]}, "structure_relaxed_in_r2scan": {"lattice_angstrom": [[4.01, 5.671, 0.0], [-4.01, 5.671, 0.0], [1.587, -1.986, 41.503]], "species": ["Pt", "Si", "Si", "Pt", "Pt", "Pt", "Si", "Pt", "Pt", "Ga", "Pt", "Pt", "Ga", "Ga", "Ga", "Ga", "As", "As", "As", "As", "Ga", "Ga", "Ga", "Ga", "As", "As", "Ga", "As", "Ga", "As", "Ga", "As", "Ga", "As", "Ga", "As", "Ga", "As", "Ga", "As", "Ga", "As", "Ga", "As", "Ga", "As", "Ga", "As", "Ga", "As", "Ga", "As", "Ga", "As", "As", "As", "Ga", "Ga", "Ga", "Ga", "As", "As", "As", "As", "Ga", "Ga", "Pt", "Pt", "Pt", "Pt", "Si", "Si", "Pt", "Pt", "Pt", "Pt", "Si", "Si", "Pt", "Pt", "Pt", "Pt", "Si", "Si", "Pt", "Pt", "Pt", "Pt", "Si", "Si", "Pt", "Pt", "Pt", "Pt", "Si", "Si"], "cartesian_positions_angstrom": [[-0.01, 4.522, -17.201], [1.995, 5.988, -17.032], [-2.022, 5.983, -17.032], [-0.012, 10.198, -17.177], [-0.015, 7.308, -17.246], [-0.012, 1.674, -17.163], [0.006, 3.06, -15.194], [1.952, 4.581, -15.124], [-1.955, 4.58, -15.124], [0.008, 8.603, -15.078], [-2.14, 7.382, -14.433], [2.162, 7.382, -14.431], [0.0, 5.837, -13.837], [0.005, 11.372, -13.807], [2.051, 8.488, -12.188], [-2.03, 8.489, -12.19], [0.009, 4.302, -11.893], [0.01, 9.877, -11.88], [2.024, 7.099, -10.071], [-2.01, 7.099, -10.072], [0.007, 5.707, -9.936], [0.007, 11.345, -9.941], [2.015, 8.497, -8.05], [-2.007, 8.497, -8.051], [0.004, 4.254, -7.982], [0.004, 9.909, -7.98], [0.0, 0.0, -6.015], [-2.005, 7.088, -6.015], [0.0, 5.671, -6.015], [2.005, 7.088, -6.015], [2.005, 2.835, -4.01], [0.0, 9.924, -4.01], [-2.005, 2.835, -4.01], [0.0, 4.253, -4.01], [-4.01, 5.671, -2.005], [-2.005, 7.088, -2.005], [0.0, 5.671, -2.005], [2.005, 7.088, -2.005], [2.005, 2.835, 0.0], [0.0, 9.924, 0.0], [-2.005, 2.835, 0.0], [0.0, 4.253, 0.0], [0.0, 0.0, 2.005], [-2.005, 7.088, 2.005], [0.0, 5.671, 2.005], [2.005, 7.088, 2.005], [-2.005, 8.506, 4.01], [0.0, 9.924, 4.01], [-2.005, 2.835, 4.01], [0.0, 4.253, 4.01], [0.0, 0.0, 6.015], [-2.005, 7.088, 6.015], [0.0, 5.671, 6.015], [2.005, 7.088, 6.015], [0.014, 4.257, 8.021], [0.013, 9.928, 8.021], [-1.99, 8.51, 8.015], [2.02, 8.51, 8.015], [0.013, 5.711, 9.984], [0.012, 11.382, 9.984], [-1.989, 7.091, 10.017], [2.021, 7.092, 10.018], [0.112, 4.285, 11.991], [0.109, 9.956, 11.989], [-1.874, 8.543, 11.985], [2.136, 8.551, 11.981], [-0.473, 8.154, 14.188], [-0.48, 2.484, 14.186], [-0.43, 5.374, 14.152], [-0.431, 11.044, 14.151], [1.56, 6.758, 14.235], [-2.45, 6.763, 14.228], [1.529, 2.558, 16.243], [1.53, 8.228, 16.247], [-2.43, 5.38, 16.246], [1.579, 5.38, 16.25], [-0.451, 3.965, 16.145], [-0.45, 9.636, 16.146], [-0.461, 8.232, 18.246], [-0.461, 2.562, 18.246], [-0.43, 5.379, 18.232], [-0.434, 11.049, 18.231], [1.561, 6.807, 18.262], [-2.449, 6.808, 18.254], [1.571, 5.397, 20.273], [-2.44, 5.394, 20.255], [-2.453, 8.225, 20.286], [1.558, 8.226, 20.288], [-0.44, 9.646, 20.29], [-0.439, 3.977, 20.29], [-0.435, 8.242, 22.325], [-0.438, 2.57, 22.326], [-0.451, 5.392, 22.278], [-0.418, 11.062, 22.279], [1.571, 6.801, 22.335], [-2.439, 6.792, 22.325]]}}, {"contact_face": "(001)", "contact_strains_percent": [1.7, -4.1], "area_angstrom2": 90.9, "formula": "As56Ga56Pt60Si24", "electron_barrier_eV": 0.32, "hole_barrier_eV": 0.91, "interface_energy_J_per_m2": 0.9, "k_mesh": [4, 2, 1], "largest_force_eV_per_angstrom": 0.072, "relaxation_settled": true, "thickest_mixed_layer_angstrom": 0.0, "contact_atoms": 84, "contact_atoms_over_3.6_angstrom_from_the_semiconductors": 60, "structure_from_the_learned_potential": {"lattice_angstrom": [[8.019, 0.0, 0.0], [0.0, 11.341, 0.0], [3.994, -2.842, 42.189]], "species": ["Pt", "Pt", "Pt", "Pt", "Pt", "Pt", "Pt", "Pt", "Pt", "Pt", "Pt", "Pt", "Si", "Si", "Si", "Si", "Si", "Si", "Pt", "Pt", "Pt", "Pt", "Pt", "Pt", "Pt", "Pt", "Pt", "Pt", "Pt", "Pt", "Ga", "Ga", "As", "As", "Ga", "Ga", "As", "As", "As", "As", "As", "As", "Ga", "Ga", "Ga", "Ga", "Ga", "Ga", "Ga", "Ga", "As", "As", "As", "As", "Ga", "As", "Ga", "As", "Ga", "As", "Ga", "As", "Ga", "As", "Ga", "As", "Ga", "As", "Ga", "As", "Ga", "As", "Ga", "As", "Ga", "As", "Ga", "As", "Ga", "As", "Ga", "As", "Ga", "As", "Ga", "As", "Ga", "As", "Ga", "As", "Ga", "As", "Ga", "As", "Ga", "As", "Ga", "As", "Ga", "As", "Ga", "As", "Ga", "As", "Ga", "As", "Ga", "As", "Ga", "As", "As", "As", "As", "As", "Ga", "Ga", "Ga", "Ga", "Ga", "Ga", "As", "As", "Ga", "Ga", "As", "As", "As", "As", "Ga", "Ga", "Ga", "Ga", "As", "As", "Ga", "Ga", "As", "As", "As", "As", "Ga", "Ga", "Pt", "Pt", "Pt", "Pt", "Pt", "Pt", "Pt", "Pt", "Pt", "Pt", "Pt", "Pt", "Si", "Si", "Si", "Si", "Si", "Si", "Pt", "Pt", "Pt", "Pt", "Pt", "Pt", "Pt", "Pt", "Pt", "Pt", "Pt", "Pt", "Si", "Si", "Si", "Si", "Si", "Si", "Pt", "Pt", "Pt", "Pt", "Pt", "Pt", "Pt", "Pt", "Pt", "Pt", "Pt", "Pt", "Si", "Si", "Si", "Si", "Si", "Si"], "cartesian_positions_angstrom": [[0.982, 1.534, -17.145], [4.992, 1.534, -17.145], [4.999, 5.304, -17.121], [0.989, 5.304, -17.121], [0.986, 9.09, -17.069], [4.995, 9.09, -17.069], [6.998, 3.416, -17.062], [2.988, 3.416, -17.062], [2.992, 7.189, -17.033], [7.001, 7.189, -17.033], [7.003, 10.992, -17.014], [2.993, 10.992, -17.014], [0.978, 3.424, -15.59], [4.988, 3.424, -15.59], [1.003, 11.022, -15.561], [5.012, 11.022, -15.561], [0.979, 7.155, -15.562], [4.989, 7.155, -15.562], [6.985, 3.441, -14.143], [2.975, 3.441, -14.143], [0.955, 9.065, -14.143], [4.965, 9.065, -14.143], [4.936, 1.553, -14.074], [0.926, 1.553, -14.074], [2.984, 10.968, -14.072], [6.993, 10.968, -14.072], [6.974, 7.156, -14.048], [2.964, 7.156, -14.048], [0.988, 5.291, -13.978], [4.998, 5.291, -13.978], [6.858, 1.606, -12.495], [2.848, 1.606, -12.495], [7.08, 5.218, -12.466], [3.07, 5.218, -12.466], [2.07, 8.384, -11.978], [6.08, 8.384, -11.978], [7.931, 9.913, -11.949], [3.921, 9.913, -11.949], [2.223, 1.406, -10.088], [6.233, 1.406, -10.088], [1.754, 7.108, -9.947], [5.763, 7.108, -9.947], [3.75, 5.713, -10.009], [7.76, 5.713, -10.009], [0.214, 11.348, -9.949], [4.224, 11.348, -9.949], [2.043, 2.831, -8.048], [6.053, 2.831, -8.048], [1.982, 8.527, -7.965], [5.992, 8.527, -7.965], [0.009, 4.239, -8.065], [4.019, 4.239, -8.065], [4.016, 9.914, -7.989], [0.006, 9.914, -7.989], [0.0, 0.0, -6.015], [6.015, 7.088, -6.015], [0.0, 5.671, -6.015], [6.015, 1.418, -6.015], [4.01, 0.0, -6.015], [2.005, 7.088, -6.015], [4.01, 5.671, -6.015], [2.005, 1.418, -6.015], [2.005, 2.835, -4.01], [0.0, 9.924, -4.01], [2.005, 8.506, -4.01], [0.0, 4.253, -4.01], [6.015, 2.835, -4.01], [4.01, 9.924, -4.01], [6.015, 8.506, -4.01], [4.01, 4.253, -4.01], [4.01, 5.671, -2.005], [2.005, 1.418, -2.005], [4.01, 11.341, -2.005], [2.005, 7.088, -2.005], [8.019, 5.671, -2.005], [6.015, 1.418, -2.005], [8.019, 11.341, -2.005], [6.015, 7.088, -2.005], [6.015, 8.506, 0.0], [4.01, 4.253, 0.0], [6.015, 2.835, 0.0], [4.01, 9.924, 0.0], [2.005, 8.506, 0.0], [0.0, 4.253, 0.0], [2.005, 2.835, 0.0], [0.0, 9.924, 0.0], [0.0, 0.0, 2.005], [6.015, 7.088, 2.005], [0.0, 5.671, 2.005], [6.015, 1.418, 2.005], [4.01, 0.0, 2.005], [2.005, 7.088, 2.005], [4.01, 5.671, 2.005], [2.005, 1.418, 2.005], [2.005, 2.835, 4.01], [0.0, 9.924, 4.01], [2.005, 8.506, 4.01], [0.0, 4.253, 4.01], [6.015, 2.835, 4.01], [4.01, 9.924, 4.01], [6.015, 8.506, 4.01], [4.01, 4.253, 4.01], [4.01, 5.671, 6.015], [2.005, 1.418, 6.015], [4.01, 0.0, 6.015], [2.005, 7.088, 6.015], [0.0, 5.671, 6.015], [6.015, 1.418, 6.015], [0.0, 0.0, 6.015], [6.015, 7.088, 6.015], [0.017, 9.891, 8.003], [4.027, 9.891, 8.003], [3.989, 4.271, 8.052], [7.999, 4.271, 8.052], [5.994, 2.858, 7.993], [1.984, 2.858, 7.993], [6.03, 8.481, 8.03], [2.02, 8.481, 8.03], [7.995, 11.352, 9.941], [3.985, 11.352, 9.942], [6.017, 1.402, 9.962], [2.007, 1.402, 9.962], [4.038, 5.669, 10.086], [0.029, 5.669, 10.086], [6.016, 7.073, 10.092], [2.007, 7.073, 10.092], [3.746, 9.951, 11.944], [7.755, 9.951, 11.944], [6.221, 2.818, 11.932], [2.212, 2.818, 11.932], [1.732, 8.56, 12.02], [5.742, 8.56, 12.02], [4.221, 4.214, 12.095], [0.211, 4.214, 12.095], [0.055, 11.22, 13.979], [4.064, 11.22, 13.979], [5.917, 1.406, 13.951], [1.907, 1.406, 13.951], [1.053, 8.05, 14.468], [5.063, 8.05, 14.468], [4.844, 4.426, 14.499], [0.835, 4.426, 14.499], [2.982, 8.12, 15.979], [6.992, 8.12, 15.979], [0.946, 9.985, 16.046], [4.956, 9.985, 16.046], [4.977, 2.454, 16.074], [0.967, 2.454, 16.074], [6.931, 4.382, 16.081], [2.922, 4.382, 16.081], [6.957, 0.55, 16.143], [2.947, 0.55, 16.143], [4.969, 6.269, 16.143], [0.959, 6.269, 16.143], [2.971, 9.984, 17.565], [6.981, 9.984, 17.565], [7.005, 2.507, 17.565], [2.995, 2.507, 17.565], [2.97, 6.254, 17.592], [6.979, 6.254, 17.592], [0.976, 2.48, 19.017], [4.985, 2.48, 19.017], [0.974, 10.018, 19.034], [4.983, 10.018, 19.034], [4.98, 6.245, 19.064], [0.97, 6.245, 19.064], [2.976, 0.577, 19.073], [6.986, 0.577, 19.073], [6.989, 8.133, 19.122], [2.979, 8.133, 19.122], [2.974, 4.364, 19.145], [6.983, 4.364, 19.145], [0.972, 0.583, 20.555], [0.975, 8.131, 20.602], [0.97, 4.361, 20.604], [4.981, 0.583, 20.555], [4.985, 8.131, 20.602], [4.98, 4.361, 20.604], [2.976, 0.577, 22.027], [2.976, 8.134, 22.082], [2.975, 4.361, 22.088], [6.985, 0.577, 22.027], [6.986, 8.134, 22.082], [6.985, 4.361, 22.088], [0.97, 10.031, 22.103], [0.97, 6.248, 22.164], [0.971, 2.464, 22.109], [4.98, 10.031, 22.103], [4.98, 6.248, 22.164], [4.98, 2.464, 22.109], [6.989, 2.46, 23.59], [6.983, 10.031, 23.587], [6.986, 6.254, 23.637], [2.979, 2.46, 23.59], [2.974, 10.031, 23.587], [2.976, 6.254, 23.637]]}, "structure_relaxed_in_r2scan": {"lattice_angstrom": [[8.019, 0.0, 0.0], [0.0, 11.341, 0.0], [3.995, -2.842, 42.155]], "species": ["Pt", "Pt", "Pt", "Pt", "Pt", "Pt", "Pt", "Pt", "Pt", "Pt", "Pt", "Pt", "Si", "Si", "Si", "Si", "Si", "Si", "Pt", "Pt", "Pt", "Pt", "Pt", "Pt", "Pt", "Pt", "Pt", "Pt", "Pt", "Pt", "Ga", "Ga", "As", "As", "Ga", "Ga", "As", "As", "As", "As", "As", "As", "Ga", "Ga", "Ga", "Ga", "Ga", "Ga", "Ga", "Ga", "As", "As", "As", "As", "Ga", "As", "Ga", "As", "Ga", "As", "Ga", "As", "Ga", "As", "Ga", "As", "Ga", "As", "Ga", "As", "Ga", "As", "Ga", "As", "Ga", "As", "Ga", "As", "Ga", "As", "Ga", "As", "Ga", "As", "Ga", "As", "Ga", "As", "Ga", "As", "Ga", "As", "Ga", "As", "Ga", "As", "Ga", "As", "Ga", "As", "Ga", "As", "Ga", "As", "Ga", "As", "Ga", "As", "Ga", "As", "As", "As", "As", "As", "Ga", "Ga", "Ga", "Ga", "Ga", "Ga", "As", "As", "Ga", "Ga", "As", "As", "As", "As", "Ga", "Ga", "Ga", "Ga", "As", "As", "Ga", "Ga", "As", "As", "As", "As", "Ga", "Ga", "Pt", "Pt", "Pt", "Pt", "Pt", "Pt", "Pt", "Pt", "Pt", "Pt", "Pt", "Pt", "Si", "Si", "Si", "Si", "Si", "Si", "Pt", "Pt", "Pt", "Pt", "Pt", "Pt", "Pt", "Pt", "Pt", "Pt", "Pt", "Pt", "Si", "Si", "Si", "Si", "Si", "Si", "Pt", "Pt", "Pt", "Pt", "Pt", "Pt", "Pt", "Pt", "Pt", "Pt", "Pt", "Pt", "Si", "Si", "Si", "Si", "Si", "Si"], "cartesian_positions_angstrom": [[0.98, 1.523, -17.117], [4.99, 1.523, -17.117], [4.996, 5.315, -17.06], [0.986, 5.315, -17.06], [0.982, 9.102, -17.072], [4.992, 9.102, -17.072], [6.994, 3.413, -17.065], [2.984, 3.413, -17.065], [2.988, 7.209, -17.013], [6.998, 7.209, -17.013], [7.001, 10.989, -17.002], [2.991, 10.989, -17.002], [0.968, 3.403, -15.586], [4.978, 3.403, -15.586], [0.998, 11.006, -15.534], [5.008, 11.006, -15.534], [0.977, 7.195, -15.542], [4.987, 7.195, -15.542], [6.979, 3.438, -14.153], [2.969, 3.438, -14.153], [0.956, 9.075, -14.117], [4.966, 9.075, -14.117], [4.928, 1.546, -14.066], [0.919, 1.546, -14.066], [2.977, 10.96, -14.047], [6.987, 10.96, -14.047], [6.978, 7.177, -14.036], [2.968, 7.177, -14.036], [0.988, 5.291, -14.044], [4.998, 5.291, -14.044], [6.843, 1.61, -12.504], [2.833, 1.61, -12.504], [7.099, 5.24, -12.496], [3.089, 5.24, -12.496], [2.074, 8.398, -11.95], [6.083, 8.398, -11.95], [7.938, 9.893, -11.896], [3.928, 9.893, -11.896], [2.226, 1.421, -10.08], [6.236, 1.421, -10.08], [1.75, 7.094, -9.932], [5.76, 7.094, -9.932], [3.743, 5.699, -10.023], [7.753, 5.699, -10.023], [0.218, 11.352, -9.949], [4.228, 11.352, -9.949], [2.042, 2.834, -8.055], [6.052, 2.834, -8.055], [1.979, 8.527, -7.976], [5.989, 8.527, -7.976], [0.009, 4.241, -8.053], [4.019, 4.241, -8.053], [4.01, 9.918, -7.984], [-0.0, 9.918, -7.984], [0.0, 0.0, -6.015], [6.015, 7.088, -6.015], [0.0, 5.671, -6.015], [6.015, 1.418, -6.015], [4.01, 0.0, -6.015], [2.005, 7.088, -6.015], [4.01, 5.671, -6.015], [2.005, 1.418, -6.015], [2.005, 2.835, -4.01], [0.0, 9.924, -4.01], [2.005, 8.506, -4.01], [0.0, 4.253, -4.01], [6.015, 2.835, -4.01], [4.01, 9.924, -4.01], [6.015, 8.506, -4.01], [4.01, 4.253, -4.01], [4.01, 5.671, -2.005], [2.005, 1.418, -2.005], [4.01, 11.341, -2.005], [2.005, 7.088, -2.005], [8.019, 5.671, -2.005], [6.015, 1.418, -2.005], [8.019, 11.341, -2.005], [6.015, 7.088, -2.005], [6.015, 8.506, 0.0], [4.01, 4.253, 0.0], [6.015, 2.835, 0.0], [4.01, 9.924, 0.0], [2.005, 8.506, 0.0], [0.0, 4.253, 0.0], [2.005, 2.835, 0.0], [0.0, 9.924, 0.0], [0.0, 0.0, 2.005], [6.015, 7.088, 2.005], [0.0, 5.671, 2.005], [6.015, 1.418, 2.005], [4.01, 0.0, 2.005], [2.005, 7.088, 2.005], [4.01, 5.671, 2.005], [2.005, 1.418, 2.005], [2.005, 2.835, 4.01], [0.0, 9.924, 4.01], [2.005, 8.506, 4.01], [0.0, 4.253, 4.01], [6.015, 2.835, 4.01], [4.01, 9.924, 4.01], [6.015, 8.506, 4.01], [4.01, 4.253, 4.01], [4.01, 5.671, 6.015], [2.005, 1.418, 6.015], [4.01, 0.0, 6.015], [2.005, 7.088, 6.015], [0.0, 5.671, 6.015], [6.015, 1.418, 6.015], [0.0, 0.0, 6.015], [6.015, 7.088, 6.015], [0.018, 9.896, 7.998], [4.028, 9.896, 7.998], [3.987, 4.277, 8.046], [7.997, 4.277, 8.046], [5.992, 2.862, 8.002], [1.982, 2.862, 8.002], [6.031, 8.482, 8.045], [2.022, 8.482, 8.045], [7.992, 11.354, 9.952], [3.982, 11.354, 9.952], [6.012, 1.41, 9.962], [2.002, 1.41, 9.962], [4.042, 5.673, 10.093], [0.032, 5.673, 10.093], [6.02, 7.076, 10.088], [2.011, 7.076, 10.088], [3.747, 9.94, 11.929], [7.757, 9.94, 11.929], [6.227, 2.823, 11.942], [2.217, 2.823, 11.942], [1.731, 8.548, 12.043], [5.74, 8.548, 12.043], [4.227, 4.233, 12.09], [0.217, 4.233, 12.09], [0.06, 11.23, 13.956], [4.069, 11.23, 13.956], [5.923, 1.382, 13.904], [1.914, 1.382, 13.904], [1.071, 8.071, 14.504], [5.08, 8.071, 14.504], [4.828, 4.435, 14.512], [0.818, 4.435, 14.512], [2.981, 8.12, 16.052], [6.99, 8.12, 16.052], [0.951, 10.006, 16.044], [4.961, 10.006, 16.044], [4.971, 2.447, 16.057], [0.961, 2.447, 16.057], [6.922, 4.374, 16.073], [2.912, 4.374, 16.073], [6.96, 0.562, 16.125], [2.95, 0.562, 16.125], [4.961, 6.266, 16.159], [0.951, 6.266, 16.159], [2.968, 10.024, 17.55], [6.978, 10.024, 17.55], [7.0, 2.493, 17.544], [2.99, 2.493, 17.544], [2.96, 6.231, 17.593], [6.97, 6.231, 17.593], [0.973, 2.477, 19.011], [4.983, 2.477, 19.011], [0.97, 10.038, 19.022], [4.979, 10.038, 19.022], [4.975, 6.242, 19.073], [0.966, 6.242, 19.073], [2.974, 0.589, 19.08], [6.983, 0.589, 19.08], [6.987, 8.143, 19.068], [2.978, 8.143, 19.068], [2.972, 4.352, 19.126], [6.981, 4.352, 19.126], [0.968, 0.594, 20.552], [0.979, 8.144, 20.566], [0.966, 4.34, 20.596], [4.978, 0.594, 20.552], [4.989, 8.144, 20.566], [4.976, 4.34, 20.596], [2.976, 0.579, 22.062], [2.98, 8.134, 22.053], [2.975, 4.362, 22.095], [6.985, 0.579, 22.062], [6.99, 8.134, 22.053], [6.984, 4.362, 22.095], [0.97, 10.032, 22.069], [0.971, 6.25, 22.103], [0.976, 2.463, 22.111], [4.979, 10.032, 22.069], [4.98, 6.25, 22.103], [4.985, 2.463, 22.111], [6.993, 2.474, 23.598], [6.98, 10.01, 23.568], [6.982, 6.264, 23.613], [2.984, 2.474, 23.598], [2.97, 10.01, 23.567], [2.973, 6.264, 23.613]]}}, {"contact_face": "(100)", "contact_strains_percent": [1.7, -4.9], "area_angstrom2": 68.2, "formula": "As40Ga42Pt44Si21", "electron_barrier_eV": 0.71, "hole_barrier_eV": 0.52, "interface_energy_J_per_m2": 0.94, "k_mesh": [4, 4, 1], "largest_force_eV_per_angstrom": 0.081, "relaxation_settled": true, "thickest_mixed_layer_angstrom": 0.0, "contact_atoms": 65, "contact_atoms_over_3.6_angstrom_from_the_semiconductors": 45, "structure_from_the_learned_potential": {"lattice_angstrom": [[4.01, 5.671, 0.0], [-8.019, 5.671, 0.0], [0.653, 0.921, 42.401]], "species": ["Si", "Si", "Pt", "Si", "Pt", "Pt", "Pt", "Pt", "Pt", "Pt", "Si", "Pt", "Si", "Pt", "Pt", "Pt", "Si", "Pt", "Ga", "Pt", "Ga", "As", "As", "Ga", "As", "Ga", "Ga", "Ga", "As", "As", "As", "As", "As", "Ga", "Ga", "Ga", "Ga", "Ga", "Ga", "As", "As", "As", "Ga", "As", "Ga", "As", "Ga", "As", "Ga", "As", "Ga", "As", "Ga", "As", "Ga", "As", "Ga", "As", "Ga", "As", "Ga", "As", "Ga", "As", "Ga", "As", "Ga", "As", "Ga", "As", "Ga", "As", "Ga", "As", "Ga", "As", "Ga", "As", "Ga", "As", "Ga", "As", "Ga", "As", "As", "As", "As", "Ga", "Ga", "Ga", "Ga", "Ga", "Ga", "As", "As", "As", "Ga", "As", "As", "Ga", "Pt", "Ga", "Pt", "Pt", "Si", "Pt", "Pt", "Si", "Pt", "Si", "Pt", "Pt", "Pt", "Pt", "Pt", "Pt", "Pt", "Si", "Si", "Si", "Si", "Si", "Si", "Pt", "Pt", "Pt", "Pt", "Pt", "Pt", "Si", "Si", "Si", "Pt", "Pt", "Pt", "Pt", "Pt", "Pt", "Si", "Si", "Si", "Pt", "Pt", "Pt", "Pt", "Pt", "Pt"], "cartesian_positions_angstrom": [[-3.166, 5.179, -18.163], [2.207, 7.047, -18.085], [-1.166, 3.726, -18.212], [-4.476, 8.982, -18.065], [0.194, 8.416, -18.205], [1.538, 4.692, -18.145], [-3.794, 11.353, -18.154], [-5.164, 6.654, -18.129], [-2.487, 7.556, -18.123], [-4.542, 4.626, -16.264], [0.124, 4.155, -16.194], [-1.85, 5.477, -16.137], [-1.145, 8.023, -16.096], [-0.416, 1.851, -16.068], [0.762, 6.546, -16.095], [-3.146, 9.553, -16.066], [-6.387, 6.214, -16.035], [-5.799, 8.731, -15.938], [-4.642, 10.465, -14.314], [-2.532, 7.435, -14.244], [-3.605, 5.21, -14.111], [2.19, 6.944, -14.055], [-5.228, 7.319, -13.983], [-0.49, 6.07, -13.846], [-0.013, 4.3, -12.139], [-2.076, 8.446, -12.084], [-1.95, 2.777, -12.023], [-5.946, 8.593, -11.969], [-3.997, 4.111, -11.993], [-3.95, 10.008, -11.976], [-1.999, 7.076, -10.036], [-6.005, 7.106, -10.02], [1.991, 7.069, -10.006], [-0.018, 5.635, -10.054], [-3.99, 5.662, -10.05], [-4.009, 11.397, -9.984], [-2.005, 8.496, -8.025], [-2.013, 2.846, -8.014], [-6.0, 8.514, -8.012], [0.003, 4.247, -8.028], [-4.019, 4.256, -8.028], [-3.998, 9.928, -8.016], [-4.01, 5.671, -6.015], [-2.005, 7.088, -6.015], [0.0, 0.0, -6.015], [-6.015, 7.088, -6.015], [0.0, 5.671, -6.015], [-2.005, 1.418, -6.015], [-2.005, 8.506, -4.01], [-4.01, 4.253, -4.01], [2.005, 2.835, -4.01], [-4.01, 9.924, -4.01], [-2.005, 2.835, -4.01], [0.0, 4.253, -4.01], [-4.01, 5.671, -2.005], [-2.005, 7.088, -2.005], [0.0, 0.0, -2.005], [-6.015, 7.088, -2.005], [0.0, 5.671, -2.005], [-2.005, 1.418, -2.005], [-2.005, 8.506, 0.0], [-4.01, 4.253, 0.0], [2.005, 2.835, 0.0], [-4.01, 9.924, 0.0], [-2.005, 2.835, 0.0], [0.0, 4.253, 0.0], [-4.01, 5.671, 2.005], [-2.005, 7.088, 2.005], [0.0, 0.0, 2.005], [-6.015, 7.088, 2.005], [0.0, 5.671, 2.005], [-2.005, 1.418, 2.005], [-2.005, 8.506, 4.01], [-4.01, 4.253, 4.01], [2.005, 2.835, 4.01], [-4.01, 9.924, 4.01], [-2.005, 2.835, 4.01], [0.0, 4.253, 4.01], [-4.01, 5.671, 6.015], [-2.005, 7.088, 6.015], [0.0, 0.0, 6.015], [-6.015, 7.088, 6.015], [0.0, 5.671, 6.015], [-2.005, 1.418, 6.015], [-4.031, 9.9, 8.006], [-4.008, 4.264, 8.019], [-0.001, 4.243, 8.025], [-2.011, 8.557, 7.981], [-1.989, 2.824, 8.036], [-6.043, 8.47, 8.045], [-3.949, 5.756, 9.965], [-3.966, 11.28, 10.02], [-0.081, 5.604, 10.077], [2.006, 6.945, 9.982], [-1.953, 7.171, 9.972], [-6.037, 7.131, 10.13], [1.512, 3.227, 11.838], [-3.224, 4.48, 11.974], [-3.843, 9.763, 12.045], [-1.614, 2.364, 12.106], [-0.534, 4.588, 12.236], [-2.643, 7.621, 12.31], [-3.806, 5.879, 13.934], [-2.43, 10.335, 14.061], [-0.38, 9.033, 14.032], [-1.153, 6.703, 14.063], [-5.259, 9.366, 14.093], [0.85, 5.171, 14.093], [0.147, 2.629, 14.13], [-5.903, 6.971, 14.188], [1.463, 7.446, 14.256], [-0.498, 4.704, 16.119], [-3.173, 3.801, 16.131], [-4.491, 7.512, 16.145], [-1.804, 8.499, 16.154], [2.186, 5.562, 16.197], [-7.193, 6.543, 16.203], [-2.487, 6.129, 16.059], [-3.819, 9.864, 16.078], [-1.173, 2.326, 16.153], [-5.826, 7.04, 18.18], [0.84, 5.142, 18.164], [-0.477, 8.945, 18.155], [-2.494, 10.351, 18.183], [0.165, 2.794, 18.18], [-1.159, 6.582, 18.163], [-3.812, 5.637, 18.171], [-5.153, 9.377, 18.189], [1.518, 7.503, 18.177], [-3.821, 9.877, 20.206], [-1.157, 2.308, 20.2], [-2.489, 6.097, 20.186], [-4.494, 7.509, 20.211], [2.188, 5.604, 20.196], [-3.159, 3.721, 20.189], [-1.818, 8.471, 20.194], [-7.164, 6.572, 20.207], [-0.488, 4.68, 20.193], [-5.823, 7.052, 22.243], [0.855, 5.145, 22.218], [-0.497, 8.922, 22.226], [-2.496, 10.359, 22.239], [0.178, 2.782, 22.217], [-1.173, 6.576, 22.21], [-3.828, 5.614, 22.212], [-5.146, 9.411, 22.232], [1.527, 7.482, 22.209]]}, "structure_relaxed_in_r2scan": {"lattice_angstrom": [[4.01, 5.671, 0.0], [-8.019, 5.671, 0.0], [0.657, 0.944, 42.385]], "species": ["Si", "Si", "Pt", "Si", "Pt", "Pt", "Pt", "Pt", "Pt", "Pt", "Si", "Pt", "Si", "Pt", "Pt", "Pt", "Si", "Pt", "Ga", "Pt", "Ga", "As", "As", "Ga", "As", "Ga", "Ga", "Ga", "As", "As", "As", "As", "As", "Ga", "Ga", "Ga", "Ga", "Ga", "Ga", "As", "As", "As", "Ga", "As", "Ga", "As", "Ga", "As", "Ga", "As", "Ga", "As", "Ga", "As", "Ga", "As", "Ga", "As", "Ga", "As", "Ga", "As", "Ga", "As", "Ga", "As", "Ga", "As", "Ga", "As", "Ga", "As", "Ga", "As", "Ga", "As", "Ga", "As", "Ga", "As", "Ga", "As", "Ga", "As", "As", "As", "As", "Ga", "Ga", "Ga", "Ga", "Ga", "Ga", "As", "As", "As", "Ga", "As", "As", "Ga", "Pt", "Ga", "Pt", "Pt", "Si", "Pt", "Pt", "Si", "Pt", "Si", "Pt", "Pt", "Pt", "Pt", "Pt", "Pt", "Pt", "Si", "Si", "Si", "Si", "Si", "Si", "Pt", "Pt", "Pt", "Pt", "Pt", "Pt", "Si", "Si", "Si", "Pt", "Pt", "Pt", "Pt", "Pt", "Pt", "Si", "Si", "Si", "Pt", "Pt", "Pt", "Pt", "Pt", "Pt"], "cartesian_positions_angstrom": [[-3.178, 5.172, -18.152], [2.219, 7.054, -18.054], [-1.153, 3.73, -18.22], [-4.49, 8.97, -18.064], [0.202, 8.427, -18.216], [1.538, 4.706, -18.157], [-3.802, 11.333, -18.147], [-5.189, 6.646, -18.11], [-2.487, 7.554, -18.1], [-4.573, 4.612, -16.267], [0.116, 4.2, -16.162], [-1.873, 5.49, -16.151], [-1.177, 8.018, -16.043], [-0.418, 1.876, -16.063], [0.735, 6.58, -16.117], [-3.176, 9.541, -16.07], [-6.41, 6.199, -15.949], [-5.808, 8.753, -15.952], [-4.61, 10.474, -14.242], [-2.562, 7.405, -14.219], [-3.582, 5.16, -14.132], [2.172, 6.92, -14.051], [-5.258, 7.299, -13.99], [-0.474, 6.116, -13.81], [-0.009, 4.305, -12.126], [-2.034, 8.442, -12.094], [-1.934, 2.774, -12.024], [-5.961, 8.58, -11.973], [-3.979, 4.124, -11.994], [-3.943, 9.97, -11.925], [-1.986, 7.092, -10.032], [-6.001, 7.095, -10.016], [1.997, 7.075, -10.001], [-0.014, 5.639, -10.042], [-3.972, 5.67, -10.052], [-4.012, 11.393, -9.969], [-1.996, 8.496, -8.025], [-2.013, 2.845, -8.014], [-5.996, 8.509, -8.013], [0.009, 4.245, -8.023], [-4.014, 4.264, -8.029], [-3.992, 9.924, -8.01], [-4.01, 5.671, -6.015], [-2.005, 7.088, -6.015], [0.0, 0.0, -6.015], [-6.015, 7.088, -6.015], [0.0, 5.671, -6.015], [-2.005, 1.418, -6.015], [-2.005, 8.506, -4.01], [-4.01, 4.253, -4.01], [2.005, 2.835, -4.01], [-4.01, 9.924, -4.01], [-2.005, 2.835, -4.01], [0.0, 4.253, -4.01], [-4.01, 5.671, -2.005], [-2.005, 7.088, -2.005], [0.0, 0.0, -2.005], [-6.015, 7.088, -2.005], [0.0, 5.671, -2.005], [-2.005, 1.418, -2.005], [-2.005, 8.506, 0.0], [-4.01, 4.253, 0.0], [2.005, 2.835, 0.0], [-4.01, 9.924, 0.0], [-2.005, 2.835, 0.0], [0.0, 4.253, 0.0], [-4.01, 5.671, 2.005], [-2.005, 7.088, 2.005], [0.0, 0.0, 2.005], [-6.015, 7.088, 2.005], [0.0, 5.671, 2.005], [-2.005, 1.418, 2.005], [-2.005, 8.506, 4.01], [-4.01, 4.253, 4.01], [2.005, 2.835, 4.01], [-4.01, 9.924, 4.01], [-2.005, 2.835, 4.01], [0.0, 4.253, 4.01], [-4.01, 5.671, 6.015], [-2.005, 7.088, 6.015], [0.0, 0.0, 6.015], [-6.015, 7.088, 6.015], [0.0, 5.671, 6.015], [-2.005, 1.418, 6.015], [-4.025, 9.906, 8.006], [-4.007, 4.252, 8.014], [0.005, 4.255, 8.021], [-2.017, 8.551, 7.975], [-1.976, 2.823, 8.04], [-6.042, 8.475, 8.038], [-3.97, 5.734, 9.974], [-3.955, 11.274, 10.031], [-0.05, 5.589, 10.092], [2.015, 6.947, 9.989], [-1.954, 7.125, 9.93], [-6.037, 7.136, 10.121], [1.499, 3.26, 11.812], [-3.278, 4.447, 11.99], [-3.846, 9.738, 12.06], [-1.586, 2.317, 12.123], [-0.577, 4.562, 12.225], [-2.61, 7.618, 12.251], [-3.812, 5.907, 13.957], [-2.426, 10.362, 14.058], [-0.404, 9.02, 13.952], [-1.175, 6.695, 14.08], [-5.302, 9.4, 14.104], [0.812, 5.178, 14.041], [0.116, 2.635, 14.15], [-5.91, 7.018, 14.167], [1.438, 7.441, 14.266], [-0.491, 4.708, 16.102], [-3.193, 3.799, 16.116], [-4.492, 7.532, 16.156], [-1.811, 8.49, 16.154], [2.197, 5.577, 16.206], [-7.18, 6.548, 16.221], [-2.497, 6.125, 16.065], [-3.807, 9.876, 16.05], [-1.184, 2.327, 16.156], [-5.819, 7.042, 18.178], [0.842, 5.148, 18.153], [-0.472, 8.938, 18.144], [-2.488, 10.346, 18.184], [0.172, 2.819, 18.177], [-1.163, 6.573, 18.158], [-3.812, 5.624, 18.17], [-5.136, 9.38, 18.188], [1.526, 7.509, 18.17], [-3.816, 9.876, 20.206], [-1.151, 2.313, 20.187], [-2.487, 6.1, 20.186], [-4.489, 7.502, 20.206], [2.192, 5.607, 20.18], [-3.158, 3.723, 20.189], [-1.813, 8.47, 20.187], [-7.158, 6.576, 20.191], [-0.483, 4.692, 20.204], [-5.819, 7.051, 22.245], [0.864, 5.152, 22.212], [-0.493, 8.938, 22.228], [-2.5, 10.36, 22.232], [0.184, 2.786, 22.202], [-1.164, 6.608, 22.207], [-3.816, 5.627, 22.216], [-5.149, 9.405, 22.217], [1.543, 7.492, 22.193]]}}], "notes_on_the_results": {"notes": ["the search could add or remove atoms at the chemical potentials given, as if from a reservoir, and the interface energy includes what that gained; had the two crystals been their only source, with pure elements left over, the same cells would give 1.28 J/m², or less if those elements reacted in turn", "the learned potential has this contact's own cell up to 4% from r²SCAN's, so its choice of cells, and the strain energy that the interface energy rests on, are less sure", "the calculated gap is 0.2 to 0.4 eV narrower than the measured one"]}, "run_times": ["structure search with the learned potential PET-MAD, 7 runs (96 to 196 atoms): 454 to 563 s each on 16 vCPUs (AMD EPYC, Intel Xeon).", "r²SCAN relaxation in our DFT code, 3 runs (96 to 147 atoms): 165 to 221 s each on 16 vCPUs (Intel Xeon).", "r²SCAN single point in our DFT code (98 atoms): 599 s on 16 vCPUs (Intel Xeon).", "r²SCAN single point in our DFT code (96 atoms): 169 s on 16 vCPUs (Intel Xeon).", "r²SCAN relaxation in our DFT code (196 atoms): 144 s on 60 vCPUs (Intel Xeon).", "r²SCAN single point in our DFT code, 2 runs (147 to 196 atoms): 208 to 413 s each on 60 vCPUs (AMD EPYC)."]}